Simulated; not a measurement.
{"formula": "CuGaBrCl3", "space_group": "P1", "property": "effective masses", "method": {"name": "r²SCAN+rVV10 without spin–orbit coupling or phonons, as the bare bands' conductivity masses, averaged over each edge's carriers at 300 K", "program": "The DFT code and BoltzTraP2 26.3.1", "known_error": "We have no test on bands as narrow as its holes', whose masses depend strongly on the functional, and whose real carriers often hop as small polarons, while in our tests the electrons' masses of 12 semiconductors were 8% off HSE06's."}, "notes": ["A carrier's mass is the harmonic mean over directions.", "The distance to the next band is the least at one k-point, among the states within 0.1 eV of the edge.", "Coordinates of k are in the reciprocal axes of the conventional cell.", "The remaining notes are on the crystal's structure and ground state.", "r²SCAN binds monovalent Cu in halides too weakly against divalent Cu and the metal, by 0.3 to 0.5 eV for each Cu atom in our tests against measurement. So it makes the real CuCl, CuBr and CuI unstable, and halides with less Cu too stable.", "r²SCAN+rVV10 puts Cu's and Ag's filled d levels too high, so such a compound's gap is typically 1 to 2 eV too narrow, and can close."], "caution": "Some of these results are doubtful; see the notes after them.", "structure": {"cell": {"a": 5.367, "b": 5.351, "c": 6.341, "alpha": 65.41, "beta": 66.13, "gamma": 90.4}, "sites": [["Cu", "1a", 0, 0, 0], ["Ga", "1a", 0.7646, 0.2513, 0.4912], ["Br", "1a", 0.3955, 0.8615, 0.7453], ["Cl", "1a", 0.1255, 0.1408, 0.2469], ["Cl", "1a", 0.6435, 0.6071, 0.2458], ["Cl", "1a", 0.8793, 0.3727, 0.7369]], "relaxed_in": "r²SCAN+rVV10", "starting_structure": "a calculated one from the Open Quantum Materials Database"}, "values": {"electron_mass_mₑ": 0.5, "electron_masses_by_direction_mₑ": {"at 10° from [110]": 0.45, "at 18° from the normal to the ab plane": 0.52, "at 15° from [1−10]": 0.54}, "electron_density_of_states_mass_mₑ": 0.48, "effective_density_of_conduction_states_at_300_K_per_cm3": 8.4e+18, "conduction_bottom_at": "Γ", "distance_to_the_next_conduction_band_eV": 2.07, "hole_mass_mₑ": 13, "hole_masses_by_direction_mₑ": {"at 4° from [1−10]": 6.8, "at 4° from [110]": 22, "at 2° from the normal to the ab plane": 27}, "hole_density_of_states_mass_mₑ": 15, "effective_density_of_valence_states_at_300_K_per_cm3": 1.5e+21, "valence_top_at": "zone-boundary point k = (0.5, 0.5, 0.5)", "distance_to_the_next_valence_band_eV": 0.01}, "ground_state": {"method": "r²SCAN+rVV10", "program": "dft", "energy_above_hull_meV_per_atom": 2, "magnetic_order": "none"}, "notes_on_the_results": {"notes": ["HSE06 puts the valence top at Γ, so the holes' masses may differ from these."]}, "run_times": {"this_property": ["r²SCAN+rVV10 single point with band energies, 5 runs (6 atoms, 72 k-points): from 8 s (bands at 245 k-points) to 14 s (bands at 320 k-points) on 16 vCPUs (AMD EPYC), summing to 52 s.", "BoltzTraP2, band interpolation and Boltzmann transport (6 atoms, 5 bands, 702 irreducible k-points): 12 s on 4 vCPUs (Intel Xeon).", "Together these used 15 vCPU-minutes."]}}